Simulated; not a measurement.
{"formula": "ZrRhZnIn", "space_group": "F-43m", "property": "optical response and colour of a metal", "method": {"name": "r²SCAN", "program": "dft", "known_error": "In our tests on 21 metals, its reflectance near 633 nm missed the measured one by 4 percentage points in the median, but by 19 to 28 in copper, TiN and AuAl₂, and in an earlier test by 38 in VN."}, "notes": ["The spectrum is that of independent particles, without local fields or spin–orbit coupling. The free electrons' damping isn't calculated, but taken as 0.1 eV. The transitions between bands are smeared by 0.1 eV, and their lifetimes, which would smooth peaks and dips, are left out.", "A reflectance is a flat surface's at normal incidence, and the colour is that of its mirror reflection in daylight. They and ε are means over polarisations. The film is free-standing and has that mean ε, and the sunlight is AM1.5G. The sphere is far smaller than the wavelength, and a value for a range is a mean over photon energy. The dip is the lowest clear local minimum from 390 to 750 nm, and its place is only rough.", "The lowest plasmon is taken as the first energy at which ε₁ rises through zero with an ε₂ under 2, or under 5 if that zero is sharp. The strongest peak of energy loss can lie far higher. Over 8 eV ε₁ often grazes zero, so the plasmon can be many eV wide, and another zero could have counted. Its energy hasn't been tested against measurement."], "values": {"unscreened_plasma_energy_of_free_electrons_eV": 1.94, "lowest_plasmon_eV": 13.75, "interband_onset_eV": null, "reflectance_percent": {"450 nm": 50, "550 nm": 49, "633 nm": 47, "650 nm": 48}, "permittivity_at_633_nm": {"ε1": 6.0, "ε2": 17}, "dip_in_reflectance": {"wavelength_nm": 410, "reflectance_percent": 46}, "interband_ε2": {"0.5 eV": 0.2, "0.75 eV": 0.1, "1 eV": 22, "1.25 eV": 52, "1.5 eV": 45, "2 eV": 17, "3 eV": 16, "5 eV": 10}, "colour_CIELAB": {"L*": 75, "a*": 0, "b*": -1, "C*": 1}, "sunlight_absorbed_by_an_opaque_piece_percent": 45, "daylight_through_a_10_nm_film_percent": 23, "absorption_of_a_small_sphere_in_water_um2_per_um3": {"400 to 700 nm": 11, "700 to 1350 nm": 2.8}, "mean_interband_ε2_from_800_to_2500_nm": 25}, "structure": {"cell": {"a": 6.508}, "sites": [["Zr", "4a", 0, 0, 0], ["Rh", "4c", 0.25, 0.25, 0.25], ["Zn", "4d", 0.75, 0.75, 0.75], ["In", "4b", 0.5, 0.5, 0.5]], "relaxed_in": "r²SCAN", "starting_structure": "a calculated one from the Alexandria database"}, "ground_state": {"method": "r²SCAN", "program": "dft", "energy_above_hull_meV_per_atom": 61, "magnetic_order": "none"}, "notes_on_the_results": {"notes": ["The mean ε₁ first rises through zero at 0.33 eV, but with an ε₂ of 11 that is too damped to count as a plasmon. The lowest zero that is sharp, or has little loss, is the plasmon at 13.75 eV.", "Up to 8 eV, the mean ε₂ of the transitions between bands has local peaks of 52 at 1.3 eV, 23 at 3.4 eV and 19 at 4.3 eV. It is already over 1 at 0.3 eV, the lowest energy that is looked at, so no onset is given. But it falls under 1 higher up. Counting only energies below 5 eV, it stays there longest from 0.35 eV, and that stretch ends at 0.82 eV. A clear window, in which it stays under 1 just above the plasmon, is looked for only where the plasmon lies under 5 eV.", "Between 0.5 and 5 eV, a small sphere of it in water absorbs with its most prominent peak at 3.88 eV, where its cross-section for each volume is 32 μm² per μm³ and ε is −0.03 + 12i. By 5 eV that cross-section has risen further, to 53. The sphere's plasmon needs ε₁ near −3.5 and a small ε₂."]}, "run_times": {"this_property": ["r²SCAN single point with independent-particle optics (4 atoms, 1,024 k-points, 60 bands, k·p interpolation between the k-points): 26 s on 4 vCPUs (AMD EPYC)."]}}